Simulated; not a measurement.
{"formula": "CdZnTe2", "space_group": "I-42d", "property": "phonon spectrum", "method": {"name": "harmonic phonons by finite displacements in r²SCAN+rVV10", "program": "The DFT code for the forces and phonopy 4.13 for the interpolation, with our own scripts for the force constants and sums", "known_error": "In our tests of r²SCAN on insulators without moments, the highest optical frequency at Γ, without any longitudinal shift, was typically 1.3% from the measured one (91 crystals) and the entropy at 298 K 1.2% (62), with nine in ten within about 6 and 4%, but one soft polar mode was 30% too low."}, "notes": ["The force constants are from frozen waves at 4 distinct wavevectors, on a superlattice that is at least 12 Å across.", "The LO–TO splitting is from Born charges and ε∞ found by perturbation theory with r²SCAN.", "The optical frequencies at Γ are without the shift of the longitudinal modes.", "The sums over the modes are given whether or not the crystal survives to each temperature, and leave out anharmonicity and thermal expansion.", "An instability between the calculated wavevectors could be missed, as could a weak one to a uniform strain.", "The Debye temperature is that of a Debye spectrum with the same mean frequency, and can lie far from the usual one, which rests on the sound waves.", "The dispersion's lines are in the reciprocal axes of the conventional cell, and run from Γ up to the wave that doubles the primitive cell. A point with * is interpolated, which is least sure for the lowest branches, and can make a real mode imaginary. At ζ = 0 the longitudinal modes have their shift for that direction.", "Wavevectors q are in the reciprocal axes of the conventional cell.", "The values leave out spin–orbit coupling.", "The remaining notes are on the crystal's structure and ground state.", "The gap in r²SCAN+rVV10 is typically 20 to 30% too narrow, by our tests.", "With spin–orbit coupling a gap in r²SCAN+rVV10 is usually too narrow, so it needn't be nearer the real one than the gap without."], "structure": {"cell": {"a": 6.321, "c": 12.476}, "sites": [["Cd", "4a", 0, 0, 0], ["Zn", "4b", 0, 0, 0.5], ["Te", "8d", 0.2745, 0.25, 0.125]], "relaxed_in": "r²SCAN+rVV10", "starting_structure": "a calculated one from the Materials Project"}, "values": {"has_imaginary_modes": false, "highest_frequency_cm-1": 197, "optical_frequencies_at_gamma_cm-1": [40, 40, 54, 54, 64, 64, 127, 128, 135, 135, 138, 148, 148, 150, 150, 169, 169, 174, 174, 179, 182], "highest_longitudinal_frequency_at_gamma_cm-1": 197, "frequencies_at_zone_boundary_cm-1": {"q = (1/2, 1/2, 0)": [33, 33, 33, 33, 41, 41, 60, 60, 103, 103, 124, 124, 146, 146, 148, 148, 152, 152, 172, 172, 174, 174, 183, 183], "q = (0, 0, 1)": [35, 35, 40, 40, 42, 42, 49, 49, 84, 84, 138, 138, 144, 144, 149, 149, 152, 152, 173, 173, 174, 174, 189, 189], "q = (1/2, 0, 1/2)": [37, 38, 44, 47, 49, 53, 62, 63, 88, 91, 115, 121, 139, 140, 150, 153, 154, 154, 173, 175, 177, 178, 182, 183]}, "dispersion_cm-1": {"(ζ, 0, 0)": {"ζ = 0": [0, 0, 0, 40, 40, 54, 54, 64, 64, 127, 128, 135, 138, 138, 148, 148, 150, 154, 169, 171, 174, 179, 182, 193], "ζ = 1/4*": [23, 27, 41, 43, 45, 52, 54, 63, 64, 117, 119, 132, 140, 141, 147, 149, 153, 154, 171, 173, 175, 177, 181, 190], "ζ = 1/2*": [35, 42, 42, 43, 52, 57, 60, 61, 81, 103, 106, 127, 135, 141, 151, 154, 154, 155, 174, 174, 177, 177, 180, 185], "ζ = 3/4*": [38, 41, 41, 43, 48, 50, 50, 54, 89, 90, 117, 131, 140, 146, 151, 152, 154, 154, 173, 174, 176, 178, 183, 184], "ζ = 1": [35, 35, 40, 40, 42, 42, 49, 49, 84, 84, 138, 138, 144, 144, 149, 149, 152, 152, 173, 173, 174, 174, 189, 189]}, "(ζ, ζ, 0)": {"ζ = 0": [0, 0, 0, 40, 40, 54, 54, 64, 64, 127, 128, 135, 138, 138, 148, 148, 150, 154, 169, 171, 174, 179, 182, 193], "ζ = 1/8*": [15, 20, 31, 41, 44, 53, 53, 63, 63, 121, 123, 135, 141, 142, 145, 147, 152, 155, 171, 171, 175, 178, 181, 191], "ζ = 1/4*": [26, 37, 39, 42, 49, 53, 57, 61, 62, 116, 118, 128, 142, 145, 146, 148, 153, 156, 172, 173, 175, 179, 180, 187], "ζ = 3/8*": [34, 34, 36, 41, 42, 46, 55, 61, 84, 116, 121, 121, 143, 147, 150, 150, 152, 152, 172, 172, 174, 178, 181, 183], "ζ = 1/2": [33, 33, 33, 33, 41, 41, 60, 60, 103, 103, 124, 124, 146, 146, 148, 148, 152, 152, 172, 172, 174, 174, 183, 183]}, "(0, 0, ζ)": {"ζ = 0": [0, 0, 0, 40, 40, 54, 55, 64, 64, 127, 128, 135, 135, 138, 148, 150, 150, 158, 169, 169, 174, 174, 179, 197], "ζ = 1/4*": [12, 12, 22, 41, 41, 52, 54, 62, 62, 128, 129, 131, 137, 137, 150, 150, 152, 158, 169, 169, 174, 174, 180, 196], "ζ = 1/2*": [22, 22, 41, 41, 42, 48, 52, 56, 56, 117, 132, 132, 140, 140, 150, 150, 154, 156, 171, 171, 174, 174, 182, 195], "ζ = 3/4*": [31, 31, 40, 40, 44, 44, 51, 51, 66, 102, 136, 136, 143, 143, 149, 149, 153, 153, 172, 172, 174, 174, 185, 192], "ζ = 1": [35, 35, 40, 40, 42, 42, 49, 49, 84, 84, 138, 138, 144, 144, 149, 149, 152, 152, 173, 173, 174, 174, 189, 189]}}, "density_of_states": {"bin_width_cm-1": 10, "percent_of_modes": [0, 0, 1, 8, 12, 9, 3, 1, 1, 2, 3, 5, 4, 2, 12, 12, 0, 18, 6, 0]}, "mean_frequency_cm-1": 115, "mean_frequency_by_element_cm-1": {"Cd": 97, "Zn": 137, "Te": 112}, "debye_temperature_of_the_mean_frequency_K": 220, "widest_gap_cm-1": 11, "branch_groups": [{"branches": 18, "range_cm-1": [0, 158], "kinetic_energy_percent": {"Te": 54, "Cd": 33, "Zn": 13}}, {"branches": 6, "range_cm-1": [169, 197], "kinetic_energy_percent": {"Zn": 61, "Te": 38}}], "zero_point_energy_meV_per_atom": 21.3, "vibrational_free_energy_meV_per_atom": {"50 K": 20, "100 K": 12, "200 K": -16, "298 K": -57, "600 K": -224, "1000 K": -507}, "vibrational_entropy_J_per_K_mol_atoms": {"50 K": 8.5, "100 K": 19.5, "200 K": 34.6, "298 K": 44.1, "600 K": 61.2, "1000 K": 73.9}, "isochoric_heat_capacity_J_per_K_mol_atoms": {"50 K": 11.8, "100 K": 19.5, "200 K": 23.3, "298 K": 24.2, "600 K": 24.8, "1000 K": 24.9}, "isochoric_specific_heat_at_298_K_J_per_g_K": 0.223, "mean_on_site_force_constant_N_per_m": {"Cd": 79, "Zn": 84, "Te": 116}, "rms_displacement_along_one_axis_at_298_K_Å": {"Cd": 0.142, "Zn": 0.132, "Te": 0.117}, "rms_displacement_along_one_axis_at_0_K_Å": {"Cd": 0.047, "Zn": 0.051, "Te": 0.041}, "rms_displacement_by_axis_at_298_K_Å": {"Cd": {"c": 0.146, "perpendicular to c": 0.14}, "Zn": {"c": 0.13, "perpendicular to c": 0.133}, "Te": {"c": 0.117, "perpendicular to c": 0.117}}}, "ground_state": {"method": "r²SCAN+rVV10", "program": "dft", "energy_above_hull_meV_per_atom": 4, "magnetic_order": "none"}, "notes_on_the_results": {"notes": ["The zone's boundary is listed only where a wave doubles the cell. The softest mode there has 49% of its kinetic energy on Te and 44% on Cd. Cd moves furthest."]}, "run_times": {"this_property": ["r²SCAN+rVV10 single point (8 atoms, 128 k-points): 9 s on 4 vCPUs (AMD EPYC).", "r²SCAN+rVV10 single point, 31 runs: from 10 s (8 atoms, 128 k-points) to 28 s (16 atoms, 64 k-points) on 16 vCPUs (AMD EPYC), summing to 9.8 min.", "r²SCAN DFPT permittivity and Born charges with their ground state (8 atoms, 5×5×5 k-mesh, 7×7×7 k-mesh for the density and further k-points of its own for the field's response): 55 s on 16 vCPUs (AMD EPYC).", "phonopy, phonon spectrum and thermal properties from given force constants (8 atoms): 2 s on 4 vCPUs (AMD EPYC).", "phonopy, phonon density of states from given force constants (8 atoms): 2 s on 4 vCPUs (AMD EPYC).", "phonopy, phonon dispersion from given force constants (8 atoms): 2 s on 4 vCPUs (AMD EPYC).", "Together these used 2.9 vCPU-hours."]}}